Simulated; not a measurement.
{"formula": "Ba3(Te2O5)(TeO3)Br2", "space_group": "Pnma", "property": "spin–orbit splittings at the band edges", "method": {"name": "r²SCAN with spin–orbit coupling", "program": "dft", "known_error": "In our tests on 11 semiconductors with no atom heavier than tellurium, r²SCAN's split-off energies were typically 5% under the measured ones (in Carrier and Wei, arXiv:cond-mat/0403409), while its gaps are usually too narrow, and its spin splittings have had only one test against measurement (Sakano et al., arXiv:1205.3005)."}, "notes": ["The bands, and so the gap, were made self-consistent with spin–orbit coupling, with no atom moved.", "The crystal has an inversion, which with time reversal keeps every level twofold, so no band's spins are split.", "Coordinates of k are in the reciprocal axes of the conventional cell.", "The remaining notes are on the crystal's structure and ground state.", "The gap in r²SCAN is typically 20 to 30% too narrow, by our tests."], "values": {"r²SCAN_gap_without_the_coupling_eV": 3.78, "r²SCAN_gap_with_the_coupling_eV": 3.72, "valence_top_at": "near k = (0.5, 0.46, 0)", "conduction_bottom_at": "near k = (0, 0.04, 0.5)", "valence_spin_splitting_meV": 0, "valence_spin_splitting_coefficient_α_eV_Å": 0, "conduction_spin_splitting_meV": 0, "conduction_spin_splitting_coefficient_α_eV_Å": 0}, "structure": {"cell": {"a": 12.704, "b": 5.981, "c": 18.244}, "sites": [["Ba", "4c", 0.0405, 0.25, 0.1969], ["Ba", "4c", 0.3559, 0.25, 0.0825], ["Ba", "4c", 0.3721, 0.25, 0.5159], ["Te", "4c", 0.1292, 0.25, 0.8932], ["Te", "4c", 0.2557, 0.25, 0.7024], ["Te", "4c", 0.4589, 0.25, 0.8425], ["Br", "4c", 0.0977, 0.25, 0.5031], ["Br", "4c", 0.2507, 0.25, 0.3165], ["O", "4c", 0.197, 0.25, 0.9835], ["O", "4c", 0.3998, 0.25, 0.7428], ["O", "8d", 0.0339, 0.0172, 0.9118], ["O", "8d", 0.0451, 0.0129, 0.6811], ["O", "8d", 0.2098, 0.5196, 0.139]], "relaxed_in": "r²SCAN", "starting_structure": "a calculated one from the Materials Project"}, "ground_state": {"method": "r²SCAN", "program": "dft", "energy_above_hull_meV_per_atom": 0, "magnetic_order": "none"}, "notes_on_the_results": {"notes": ["Without the coupling, neither edge is a threefold level that lies clear of the other bands, so no split-off energy is given."]}, "run_times": {"this_property": ["r²SCAN+SOC single point with band energies (64 atoms, 8 k-points, with a search for the band edges over many further k-points): 62 s on 16 vCPUs (AMD EPYC)."]}}